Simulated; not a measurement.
{"formula": "Na2AgNiF6", "space_group": "P2_1/c", "property": "effective masses", "method": {"name": "r²SCAN+U without spin–orbit coupling or phonons, as the bare bands' conductivity masses, averaged over each edge's carriers at 300 K", "program": "The DFT code and BoltzTraP2 26.3.1", "known_error": "We have no test on magnets, whose masses depend strongly on the functional and the U."}, "notes": ["A carrier's mass is the harmonic mean over directions.", "The distance to the next band is the least at one k-point, among the states within 0.1 eV of the edge.", "A density-of-states mass is that of one band with both spins which would hold as many carriers.", "The moments are held in their order, which a real crystal may have lost at 300 K. Another order, even of nearly the same energy, can halve or double a heavy mass.", "Values are capped at 50 mₑ. A heavier mass is only rough, and the interpolation's noise can make it far too light.", "These masses can depend strongly on the U, and with the same U two codes differed by a quarter in one of our tests. Real carriers in such a crystal may hop as small polarons, which are left out.", "Coordinates of k are in the reciprocal axes of the conventional cell.", "The remaining notes are on the crystal's structure and ground state.", "r²SCAN+U can choose the wrong magnetic order, or give one to a crystal that really has none."], "caution": "Some of these results are doubtful; see the notes after them.", "structure": {"cell": {"a": 5.342, "b": 5.634, "c": 9.889, "beta": 122.68}, "sites": [["Na", "4e", 0.2222, 0.061, 0.7442], ["Ag", "2a", 0, 0, 0], ["Ni", "2d", 0.5, 0, 0.5], ["F", "4e", 0.1435, 0.1942, 0.4413], ["F", "4e", 0.2305, 0.7125, 0.4187], ["F", "4e", 0.4138, 0.0665, 0.2846]], "relaxed_in": "r²SCAN+U (U = 2.4 eV on Ni)", "starting_structure": "a calculated one from the Alexandria database"}, "values": {"electron_mass_mₑ": 2.0, "electron_masses_by_direction_mₑ": {"along b": 0.91, "along a": 2.7, "normal to the ab plane": "over 50"}, "electron_density_of_states_mass_mₑ": 3.7, "effective_density_of_conduction_states_at_300_K_per_cm3": 1.8e+20, "conduction_bottom_at": "zone-boundary point k = (0, 0.5, 0.5)", "distance_to_the_next_conduction_band_of_its_spin_eV": 0.0, "distance_to_the_conduction_bottom_of_the_other_spin_eV": 3.69, "hole_mass_mₑ": 1.8, "hole_masses_by_direction_mₑ": {"normal to the ab plane": 0.87, "along b": 3.4, "along a": 4.0}, "hole_density_of_states_mass_mₑ": 1.5, "effective_density_of_valence_states_at_300_K_per_cm3": 4.6e+19, "valence_top_at": "Γ", "distance_to_the_next_valence_band_of_its_spin_eV": 0.4, "distance_to_the_valence_top_of_the_other_spin_eV": 0.53}, "ground_state": {"method": "r²SCAN+U", "program": "dft", "energy_above_hull_meV_per_atom": 15, "magnetic_order": "ferrimagnetic", "kind_of_order_is_decided_in_this_method": false}, "notes_on_the_results": {"notes": ["Electrons, whose edge lies at the zone-boundary point k = (0, 0.5, 0.5): 0.91 mₑ along b, 2.66 along a and 130 normal to the ab plane, with a harmonic mean of 2.03. Their density-of-states mass, that of one band with both spins which would hold as many carriers as all their valleys do, is 3.66 mₑ. Two bands of one spin meet at the edge, to within 5 meV. The other spin's edge lies about 3.69 eV higher.", "The gap of these bands, 0.42 eV, is well under HSE06's, 1.80, but HSE06 can overstate the gaps of such compounds, so either may be the nearer.", "The real crystal may be a metal, without these band edges.", "The remaining notes are on the crystal's structure and ground state.", "The magnetic order is undecided, since the lowest states are too close to rank with confidence.", "The gap depends on the order: in r²SCAN+U and on the same k-points, another state, with opposed spins and no net moment, has a gap that is 0.22 eV wider.", "The crystal has moments on Ag, which has no U, and in our tests on such compounds the gap in r²SCAN+U was typically a third of HSE06's."]}, "run_times": {"this_property": ["r²SCAN+U single point with band energies, 6 runs (20 atoms, 168 k-points, spin-polarised): from 20 s (bands at 67 k-points) to 92 s (bands at 320 k-points) on 16 vCPUs, summing to 5.2 min.", "BoltzTraP2, band interpolation and Boltzmann transport (20 atoms, 4 bands, 577 irreducible k-points): 4 s on 4 vCPUs (AMD EPYC).", "Together these used 83 vCPU-minutes."]}}